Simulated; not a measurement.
{"fragment": "Ir(C2H4)2Cp", "formula": "IrC9H13", "covered_by": "NH*, 6 in the cell, or 3.7 a nm²", "abbreviations": {"Cp": "cyclopentadienyl, C5H5"}, "face": "Ir(111)", "about": "Part of a network of reactions for the thermal atomic layer deposition of Ir on itself. The slab was cut from the crystal at rev-vdW-DF2's lattice (a = 3.859 Å), and is 11.1 Å thick, with its lowest 67% of atoms held. In rev-vdW-DF2's tests of this slab with Cl, CO and an adatom, a finer k-mesh than the energies' moved an energy of adsorption by up to 0.02 eV (1.0%), a wider cell (where the site was the same) by 0.05 eV (2.3%), and more held layers by 0.06 eV (2.9%), where the percentages are of those energies' mean size.", "method": "Plane-wave PAW DFT in our DFT code. rev-vdW-DF2 made the structures and vibrations, from starts that learned potentials proposed, and r²SCAN+rVV10, optB88-vdW and RPBE are single points on those structures. optB88-vdW is close kin to rev-vdW-DF2, so their agreement shows little. RPBE has no dispersion, so it binds large fragments too weakly, to the slab and to each other. A star marks what is adsorbed. Energies are electronic, with no zero-point energy unless they say so. PET-MAD ran with D3 dispersion. The slab is Ir150, with its lowest 100 atoms held, in a cell of 1.61 nm² by 32.5 Å, with a dipole correction. Its k-mesh is 2×2 shifted for structures and 3×3 shifted for energies, which are extrapolated from a Gaussian smearing of 0.2 eV. Each energy had a search for lower electronic states. rev-vdW-DF2's also tested for a magnet, and the other methods have spin only where it found one. In a bond or a structure the slab's atoms are marked (s) and the layer's (l), and z is from the slab's highest atom under the layer alone. Atoms count as bonded within 1.22 times the sum of their covalent radii plus 0.1 Å, and hollows of different stacking aren't told apart. Wavenumbers are with the slab held still, so by the reduced mass the stretch of a bond to one of its atoms is too low, by up to about half where that atom is much the lighter. The layer is held still too, so the stretch of a heavy atom's bond to one of its light atoms can be several times too low. The layer's copies are spectators, and whatever the equation names is added to them. Every structure has that same count, which stay whole on the slab but are arranged anew, and its energy is taken against the layer alone, as its own search arranged it, which needn't be the lowest way. What is added can squeeze the spectators into the rest of a small cell, which can cost more than on a wide face at this coverage. Only a metal atom that is added, bare or in a complex, may bond to spectators, and not if one of its ligands is their like. Any other bond to one counts as another species, and so as another step. Whether such a layer would form, or last at a process's temperature, isn't tested here.", "the_layer_alone_in_rev-vdW-DF2": {"copies_by_their_bonds": {"N to 3 Ir": 6}}, "known_errors": ["Against 9 binding energies of H, O and small molecules on Ru, Rh and Ir, derived from measurements, the mean absolute error was 0.33 eV (29% of the mean size) in rev-vdW-DF2, 0.49 (43%) in r²SCAN+rVV10, 0.33 (29%) in optB88-vdW and 0.29 (25%) in RPBE. In rev-vdW-DF2, all of them were too strong. RPBE's error is mostly that of NH₃ and two alkanes, which it binds too weakly or not at all. In rev-vdW-DF2, 7 differences between them of over 0.2 eV (0.61 on average) were 25% off, and 100% had the right sign. So rev-vdW-DF2 missed our pass mark (0.2 eV and 25%, with differences under 50% off and 85% right in sign). Trends between faces are barely tested. No measured case had a halogen, a precursor or a large ligand, or was on Mo or a compound.", "In all 26 whole reactions that were checked against tabulated enthalpies (of metal halides, carbonyls and RuO₄), all four methods put the way from the gaseous precursor to the film too far uphill, by a mean 1.6 to 1.9 eV a molecule (47% to 57% of the mean size). Their spread doesn't show this error, and how it's shared among the steps is unknown.", "That check is of clean faces. Among spectators only two values were checked, water's binding among O on Ru and CO's barrier to burning among O on Rh (with 0.44 of a layer, against the measured 0.5), and the mean absolute error was 0.18 eV (20% of the mean size) in rev-vdW-DF2, 0.33 (37%) in r²SCAN+rVV10, 0.18 (21%) in optB88-vdW and 0.27 (30%) in RPBE. These are too few for a pass.", "A lower arrangement may exist. A fragment that is no step's reactant has seldom had such a start.", "Of 161 random states and tops on covered faces, a search twice as long from another seed found one lower by over 0.1 eV for 29 (18%), by 1.12 eV at most, and only a higher one for 25. It found one for 1 of the 2 that had none.", "In 14 random cases with no spin in the narrower cells, VASP's r²SCAN+rVV10 gave the saddles' heights over their two ends within 0.008 eV of this program's on average (1.0% of their mean size), and 0.04 eV at worst."], "search": "The learned potential PET-MAD relaxed 56 starts, and then 32 changes to the lowest. The starts brought the free molecule down onto the layer or into a hole in it, or took its poses from the clean face, so a lower form may lie behind a barrier. Another learned potential relaxed the lowest again. DFT relaxed 3 of the proposed structures.", "reaction": "Ir(C2H4)2Cp(g) → Ir(C2H4)2(Cp)*", "its_energy_eV": {"covered": {"rev-vdW-DF2": -0.94, "r²SCAN+rVV10": -1.14, "optB88-vdW": -1.1, "RPBE": 0.1, "range": "1.24 eV, 151% of their mean size (0.20 eV without RPBE)", "signs": "differ, but only by RPBE's"}, "clean": {"rev-vdW-DF2": -1.07, "r²SCAN+rVV10": -1.4, "optB88-vdW": -1.12, "RPBE": 0.33}}, "rise_from_the_clean_face_eV": {"rev-vdW-DF2": 0.13, "r²SCAN+rVV10": 0.25, "optB88-vdW": 0.02, "RPBE": -0.24, "range": "0.49 eV, 306% of their mean size (0.23 eV without RPBE)", "signs": "differ, but only by RPBE's"}, "in_rev-vdW-DF2": {"bonded": "it lies clear of the slab", "bonded_on_the_clean_face": "C to 1 Ir", "bonds_to_the_slab_Å": "none, and the nearest contact is 2.90 Å", "own_bonds_Å": {"Ir1–C2": 2.13, "Ir1–C5": 2.12, "C2–C5": 1.44, "Ir1–C8": 2.14, "Ir1–C11": 2.12, "C8–C11": 1.43, "Ir1–C14": 2.23, "Ir1–C16": 2.23, "C14–C16": 1.44, "Ir1–C18": 2.31, "C16–C18": 1.44, "Ir1–C20": 2.29, "C18–C20": 1.42, "Ir1–C22": 2.22, "C14–C22": 1.44, "C20–C22": 1.44}, "bader_charge_e": 0.03, "bader_charges_e": {"Ir1": 0.55, "C2": -0.13, "C5": -0.1, "C8": -0.12, "C11": -0.09, "C14": -0.09, "C16": -0.11, "C18": -0.09, "C20": -0.1, "C22": -0.11}, "work_function_eV": {"the_layer_alone": 4.24, "with_it": 4.04}, "wavenumbers_cm-1": "16 25 33 46 56 67 74 90 160 168 233 251 300 327 336 448 455 524 540 581 585 785 793 795 800 810 811 815 818 842 879 894 907 907 958 978 983 992 997 1005 1033 1041 1096 1157 1171 1178 1183 1238 1327 1337 1389 1406 1418 1428 1461 1474 2977 2991 3002 3012 3050 3056 3076 3078 3086 3098 3130 3133 3157", "to_the_nearest_spectators_Å": ["H4–H(l) 2.40", "Ir1–H(l) 2.40", "C20–H(l) 3.48"], "structure_Å": "Ir1 0.00 0.00 4.57; C2 1.89 0.63 3.80; H3 1.89 1.65 3.39; H4 2.33 -0.11 3.13; C5 1.97 0.45 5.22; H6 2.04 1.33 5.88; H7 2.47 -0.43 5.62; C8 -0.80 1.85 3.86; H9 -0.18 2.40 3.16; H10 -1.83 1.72 3.50; C11 -0.54 1.92 5.27; H12 -1.36 1.89 5.98; H13 0.31 2.53 5.61; C14 -0.79 -1.61 5.90; H15 -0.72 -1.57 6.98; C16 0.18 -2.18 5.00; H17 1.12 -2.65 5.28; C18 -0.34 -2.10 3.66; H19 0.15 -2.45 2.75; C20 -1.59 -1.42 3.72; H21 -2.21 -1.17 2.86; C22 -1.86 -1.10 5.10; H23 -2.75 -0.60 5.46; H(l) 4.20 1.11 2.25; H(l) 0.13 0.33 2.19; H(l) -2.61 -4.38 2.21"}, "notes": ["Ir(C2H4)2(Cp)* is bound differently on the clean face (C to 1 Ir), so the two faces' values are of unlike states."], "run_times": ["a search for a fragment's layers with the learned potential PET-MAD (200 atoms): 5,851 s on 16 vCPUs (AMD EPYC).", "anneals by molecular dynamics, and relaxations with a learned potential, and not DFT (162 atoms): 202 s on one shared H100.", "relaxations with a learned potential, and not DFT, 2 runs (162 to 185 atoms): 1 to 2 s each on one shared H100.", "rev-vdW-DF2 relaxation of a slab in our DFT code, 7 runs (162 to 185 atoms): 219 to 2,466 s each on 16 vCPUs (AMD EPYC, Intel Xeon).", "a run of our DFT code that needed more memory, 3 runs (162 to 185 atoms): 325 to 529 s each on 16 vCPUs (AMD EPYC, Intel Xeon).", "rev-vdW-DF2 single point on a slab in our DFT code, with a search for lower electronic states, 3 runs (162 to 185 atoms): 830 to 880 s each on 32 vCPUs (AMD EPYC).", "a search for a fragment's poses with the learned potential PET-MAD (173 atoms): 1,392 s on 16 vCPUs (AMD EPYC).", "a search for a fragment's poses among spectators with the learned potential PET-MAD (185 atoms): 667 s on 16 vCPUs (AMD EPYC).", "r²SCAN+rVV10 single point on a slab in our DFT code, with a search for lower electronic states, 2 runs (162 to 185 atoms): 731 to 1,064 s each on 16 vCPUs (AMD EPYC).", "optB88-vdW single point on a slab in our DFT code, with a search for lower electronic states, 2 runs (162 to 185 atoms): 295 to 485 s each on 16 vCPUs (AMD EPYC, Intel Xeon).", "RPBE single point on a slab in our DFT code, with a search for lower electronic states, 2 runs (162 to 185 atoms): 247 to 303 s each on 16 vCPUs (AMD EPYC, Intel Xeon).", "rev-vdW-DF2 single point on a slab in our DFT code, with a search for lower electronic states (162 atoms): 137 s on 16 vCPUs (AMD EPYC).", "rev-vdW-DF2 force constants of an adsorbate by finite differences in our DFT code, 4 runs (185 atoms): 2,370 to 6,304 s each on 16 vCPUs (AMD EPYC, Intel Xeon)."]}